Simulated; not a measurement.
{"formula": "ScPd2Si2", "space_group": "I4/mmm", "property": "relaxed structure and formation energy", "method": {"name": "r²SCAN", "program": "dft", "known_error": "On alloys and other crystals with few anions or none in our tests, it missed measured formation enthalpies by 0.05 eV per atom and volumes by 1.5% on average. Its competing phases and elements may have used one too. Put on one zero, their energies agreed within 0.13 meV per atom in nine of ten, but about one magnetic run in fifty ended in another state."}, "notes": ["A learned potential took the relaxation's first steps, and DFT finished it. No distortion of lower symmetry was looked for, except any that an order of spins or orbitals brings, so the crystal may be unstable against one.", "The hull is built from a list of measured and predicted phases of these elements, in the same method. Most of those were relaxed by a learned potential and then loosely by DFT, which in a few left the potential's cell as it was.", "In our tests the cohesive energies of 22 transition metals missed by 0.4 eV per atom on average, and a compound carries its elements' errors in proportion.", "The states at the Fermi level are averaged over about 0.1 eV.", "The formation energy is relative to hcp Sc (ferromagnetic in r²SCAN, unlike the real metal; the moments lower that metal by about 40 meV per Sc atom), fcc Pd (ferromagnetic in r²SCAN, unlike the real metal; the moments lower that metal by about 10 meV per Pd atom) and diamond Si.", "Our list of phases has no other structure of this formula, so none was compared."], "values": {"formation_energy_eV_per_atom": -0.845, "energy_above_hull_meV_per_atom": 0, "cohesive_energy_eV_per_atom": 5.16, "band_gap_eV": 0.0, "states_at_fermi_level_per_eV_per_atom": 0.51, "unenhanced_sommerfeld_coefficient_mJ_per_K2_per_mol_of_atoms": 1.2, "density_g_per_cm3": 6.52, "volume_Å3_per_atom": 16.0, "magnetic_order": "none", "dimensions_of_bonding": 3, "is_polar": false, "nearest_neighbours_Å": {"Si–Si": 2.26, "Pd–Si": 2.43, "Sc–Si": 3.04}, "neighbours": {"Sc": "8 Si at 3.04 Å and 8 Pd at 3.21 Å", "Pd": "4 Si at 2.43 Å, 4 Pd at 2.82 Å and 4 Sc at 3.21 Å [distorted cuboctahedron]", "Si": "1 Si at 2.26 Å, 4 Pd at 2.43 Å and 4 Sc at 3.04 Å"}, "shortest_distances_of_other_pairs_Å": {"Sc–Sc": 3.99}, "lowest_mixture_of_other_formulas": [{"formula": "ScPd6Si4", "space_group": "P-6m2", "share_of_atoms": 0.508, "formation_energy_eV_per_atom": -0.755, "structure_is_from": "Alexandria"}, {"formula": "Sc5Pd4Si6", "space_group": "Immm", "share_of_atoms": 0.462, "formation_energy_eV_per_atom": -0.992}, {"formula": "Si", "share_of_atoms": 0.031}], "energy_above_that_mixture_meV_per_atom": -4}, "structure": {"cell": {"a": 3.992, "c": 10.04}, "sites": [["Sc", "2a", 0, 0, 0], ["Pd", "4d", 0, 0.5, 0.25], ["Si", "4e", 0, 0, 0.3875]], "relaxed_in": "r²SCAN", "before_relaxation": {"source": "a calculated one, made by putting other elements into a structure from the Materials Project or the Crystallography Open Database and relaxing it with the learned potential PET-OMat", "space_group": "I4/mmm", "cell": {"a": 3.991, "c": 10.195}, "sites": [["Sc", "2a", 0, 0, 0], ["Pd", "4d", 0, 0.5, 0.25], ["Si", "4e", 0, 0, 0.3888]]}}, "notes_on_the_results": {"notes": ["The relaxed crystal is itself among the listed phases, one built by analogy with a form of LuPd₂Si₂.", "No lower state came from starting with parallel or opposed spins."]}, "run_times": {"relaxation_and_ground_state": ["The learned potential PET-MAD, first guess at the structure, which DFT may not use (5 atoms): 9 s on 4 vCPUs (AMD EPYC).", "r²SCAN single point, 10 runs: from 6 s (5 atoms, 128 k-points, spin-polarised) to 15 s (10 atoms, 200 k-points, spin-polarised, light settings) on 4 vCPUs, summing to 84 s.", "r²SCAN single point (10 atoms, 288 k-points, spin-polarised, light settings): 12 s on 16 vCPUs (AMD EPYC).", "r²SCAN relaxation (5 atoms, 512 k-points, 6 steps): 11 s on 4 vCPUs (AMD EPYC).", "r²SCAN single point with band energies (5 atoms, 576 k-points, bands at 284 k-points): 15 s on 4 vCPUs (AMD EPYC).", "Together these used 11 vCPU-minutes."]}}